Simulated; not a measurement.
{"formula": "SnSiSe3", "space_group": "P2_1/c", "property": "Mössbauer parameters", "of": {"nucleus": "119Sn"}, "method": {"name": "r²SCAN+rVV10", "program": "dft", "known_error": "In our tests its isomer shifts missed 27 measured ones by 0.12 mm/s on average, and its splittings were typically a quarter off, and too large for tin(II)."}, "notes": ["The parameters are for atoms at rest. Velocities are for the γ ray of 23.87 keV. The splitting has the sign of eQVzz, for the excited level's tabulated quadrupole moment Q of −132 mb (Stone, IAEA, INDC(NDS)-0833, 2021).", "The isomer shift is against CaSnO₃ or SnO₂, from the density at the nucleus by a straight line that is fitted to the measured shifts of 27 sites. How well it ranks similar crystals hasn't been tested.", "Spin–orbit coupling is left out, which can move the gradients at and beside Sn. In our tests it moved some heavy elements' by next to nothing, and Bi's in Bi₂Se₃ by over half.", "The remaining notes are on the crystal's structure and ground state.", "The gap in r²SCAN+rVV10 is typically 20 to 30% too narrow, by our tests."], "values": {"sites": {"Sn": {"isomer_shift_mm_per_s": 3.61, "quadrupole_splitting_mm_per_s": 1.03, "Vzz_1e21_V_per_m2": -12.4, "asymmetry": 0.07, "Vzz_axis": "at 18° to its shortest bond (to Se)"}}}, "structure": {"cell": {"a": 7.502, "b": 10.893, "c": 7.007, "beta": 105.83}, "sites": [["Sn", "4e", 0.1307, 0.0617, 0.2821], ["Si", "4e", 0.3125, 0.7151, 0.4887], ["Se", "4e", 0.0481, 0.6756, 0.9072], ["Se", "4e", 0.23, 0.5156, 0.4224], ["Se", "4e", 0.5102, 0.7237, 0.8065]], "relaxed_in": "r²SCAN+rVV10", "starting_structure": "a calculated one from the Alexandria database"}, "ground_state": {"method": "r²SCAN+rVV10", "program": "dft", "energy_above_hull_meV_per_atom": 10, "magnetic_order": "none"}, "notes_on_the_results": {"notes": ["By Löwdin's projections, Sn's valence shell holds 1.89 s and 1.70 p electrons, of which the p orbital along the axis of Vzz holds 0.64 electrons, and the two across it 0.53 each on average. These counts move charge from anions to cations, so they compare only between sites with like neighbours, and to about 0.03 electron. In our tests an imbalance of under 0.2 electron followed the gradient poorly. In a few test crystals an s electron was worth about +3.6 mm/s of shift, and a p electron −0.4."]}, "run_times": {"this_property": ["r²SCAN+rVV10 single point with electric field gradients (20 atoms, 90 k-points): 17 s on 16 vCPUs (AMD EPYC).", "r²SCAN+rVV10 single point (20 atoms, 90 k-points): 28 s on 16 vCPUs (AMD EPYC).", "Together these used 12 vCPU-minutes."]}}